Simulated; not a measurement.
{"formula": "Sr2HfNbO6", "space_group": "C2/m", "property": "altermagnetism and spin splitting", "method": {"name": "r²SCAN", "program": "dft", "known_error": "Its classing of a given order agreed with a second analysis for all 137 antiferromagnets in our tests, so it is as sure as the calculated order and structure."}, "notes": ["These values belong to the calculated collinear order, which may well not be the real one, and another order would have others.", "The values leave out spin–orbit coupling.", "The remaining notes are on the crystal's structure and ground state.", "Without a U, r²SCAN can turn an insulating oxide or halide with moments into a metal.", "r²SCAN can give a metal moments that are too large, or that the real one lacks, and can choose the wrong order."], "caution": "The crystal's structure or ground state is in some doubt; see the notes after the results.", "values": {"is_altermagnet": false, "largest_spin_moment_within_a_sphere_μB": 0.26}, "structure": {"cell": {"a": 9.924, "b": 5.744, "c": 5.778, "beta": 125.5}, "sites": [["Sr", "4i", 0.2493, 0, 0.7434], ["Hf", "2a", 0, 0, 0], ["Nb", "2d", 0, 0.5, 0.5], ["O", "4i", 0.2532, 0, 0.1901], ["O", "8j", 0.0338, 0.2523, 0.2864]], "relaxed_in": "r²SCAN", "starting_structure": "a calculated one from the Alexandria database"}, "ground_state": {"method": "r²SCAN", "program": "dft", "energy_above_hull_meV_per_atom": 43, "magnetic_order": "antiferromagnetic", "kind_of_order_is_decided_in_this_method": false}, "notes_on_the_results": {"notes": ["In the calculated order, spins are opposed in 2/5 of the Nb–Nb pairs at 5.74 Å and in all at 5.78 Å. The real crystal's pattern can be another.", "It isn't an altermagnet, since a translation takes one spin's atoms to the other's, which makes the two spins' bands the same at every k-point. None of the orders that were searched is one.", "The remaining notes are on the crystal's structure and ground state.", "The magnetic order is undecided, since the runs disagree on how the lowest states rank."]}}